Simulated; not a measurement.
{"formula": "CsTbP4O12", "space_group": "P2_1", "property": "relaxed structure and formation energy", "method": {"name": "r²SCAN", "program": "our DFT code", "known_error": "On compounds of trivalent lanthanides with 4f in the core in our tests, it missed measured volumes by 1.5% and five formation enthalpies by 0.1 eV per atom on average. Its competing phases and elements may have used any of our builds. Put on one zero, their energies agreed within 0.13 meV per atom in nine of ten, but about one magnetic run in fifty ended in another state."}, "notes": ["A learned potential took the relaxation's first steps, and DFT finished it. No distortion of lower symmetry was looked for, except any that an order of spins or orbitals brings, so the crystal may be unstable against one.", "The hull is built from a list of measured and predicted phases of these elements, in the same method. Most of those were relaxed by a learned potential and then loosely by DFT, which in a few left the potential's cell as it was.", "A label such as P1 counts that element's sites, in the structure's order.", "The formation energy is relative to bcc Cs, hcp Tb (taken without spin, though weak 5d moments would lower that metal by about 20 meV per atom in r²SCAN with 4f frozen), black P (measured enthalpies usually start from red P or else from white P, which lies higher) and O₂ molecules.", "Our list of phases has no other structure of this formula, so none was compared.", "Tb is calculated as trivalent, with its 4f electrons held in the core, so their moment and levels are left out. Its PAW file is pslibrary's, regenerated with an added f projector that was set by agreement with VASP.", "Holding 4f in the core leaves false steps in formation energy from one lanthanide to the next. In our tests against measurement, and relative to La₂O₃, the sesquioxides in plain r²SCAN are bound too weakly by 0.4 eV for each Pr, 0.25 for Nd and 0.1 for Sm, and too strongly by up to 0.1 for Tb to Er and 0.2 for Tm. Gd's and Lu's, with 4f in the valence, are 0.15 and 0.2 too weak on that scale. The steps are smaller in alloys. The energy above the hull mostly cancels these steps. A frozen 4f shell overstates the lanthanides' contraction. In our r²SCAN tests against measured cells, insulators' volumes were typically 2% too large with Pr or Nd and 1 to 2% too small with Dy to Tm, against 0.5% too large with Y, La or Lu. Tb's filled 4f level can really lie above the anions' bands, and narrow the gap greatly. Tb₂O₃'s measured optical gap is 3.8 eV (quoted by Gillen et al., arXiv:1208.0503), while in our test HSE06 gave 5.1 with Tb's 4f shell frozen.", "The gap in r²SCAN is usually too narrow, unless a real 4f level lies inside it."], "structure": {"cell": {"a": 7.035, "b": 9.087, "c": 8.718, "beta": 100.08}, "sites": [["Cs", "2a", 0.1712, -0.0048, 0.1777], ["Tb", "2a", 0.3006, 0.1597, 0.6971], ["P", "2a", 0.1423, 0.5268, 0.5396], ["P", "2a", 0.1876, 0.5861, 0.2232], ["P", "2a", 0.4177, 0.3875, 0.0667], ["P", "2a", 0.4429, 0.7689, 0.6225], ["O", "2a", 0.0176, 0.1344, 0.8186], ["O", "2a", 0.0461, 0.1041, 0.4966], ["O", "2a", 0.156, 0.3893, 0.6322], ["O", "2a", 0.2187, 0.4916, 0.381], ["O", "2a", 0.2188, 0.4625, 0.0987], ["O", "2a", 0.2931, 0.6393, 0.6346], ["O", "2a", 0.3465, 0.6959, 0.2364], ["O", "2a", 0.3473, 0.9143, 0.5919], ["O", "2a", 0.3691, 0.3142, 0.9143], ["O", "2a", 0.4173, 0.2158, 0.4742], ["O", "2a", 0.4205, 0.9955, 0.905], ["O", "2a", 0.4484, 0.2623, 0.1981]], "relaxed_in": "r²SCAN", "before_relaxation": {"source": "a measured one from the Crystallography Open Database", "space_group": "P2_1", "cell": {"a": 7.032, "b": 9.051, "c": 8.705, "beta": 100}, "sites": [["Cs", "2a", 0.172, 0, 0.1755], ["Tb", "2a", 0.3, 0.1638, 0.6973], ["P", "2a", 0.146, 0.5319, 0.539], ["P", "2a", 0.189, 0.5859, 0.223], ["P", "2a", 0.418, 0.3849, 0.069], ["P", "2a", 0.443, 0.7709, 0.622], ["O", "2a", 0.017, 0.1319, 0.816], ["O", "2a", 0.044, 0.1069, 0.493], ["O", "2a", 0.163, 0.3979, 0.631], ["O", "2a", 0.218, 0.4959, 0.386], ["O", "2a", 0.225, 0.4599, 0.1], ["O", "2a", 0.305, 0.6449, 0.632], ["O", "2a", 0.345, 0.6919, 0.235], ["O", "2a", 0.353, 0.9149, 0.607], ["O", "2a", 0.371, 0.3079, 0.92], ["O", "2a", 0.418, 0.2159, 0.471], ["O", "2a", 0.424, 0.9919, 0.906], ["O", "2a", 0.457, 0.2609, 0.199]]}}, "values": {"formation_energy_eV_per_atom": -2.669, "energy_above_hull_meV_per_atom": 0, "band_gap_eV": 6.11, "gap_is_direct": false, "least_direct_gap_eV": 6.16, "density_g_per_cm3": 3.68, "volume_Å3_per_atom": 15.24, "magnetic_order_without_4f_moments": "none", "dimensions_of_bonding": 3, "is_polar": true, "nearest_neighbours_Å": {"P–O": 1.47, "Tb–O": 2.3, "Cs–O": 2.99}, "neighbours": {"Cs": "10 O at 2.99 to 3.68 Å [1 more O at 3.84 Å]", "Tb": "8 O at 2.30 to 2.47 Å", "P1, P2, P3 and P4": "4 O at 1.47 to 1.62 Å", "O1": "1 P at 1.49 Å, 1 Tb at 2.42 Å and 2 Cs at 3.37 and 3.54 Å", "O2, O3, O7 and O11": "1 P at 1.48 to 1.49 Å, 1 Tb at 2.33 to 2.47 Å and 1 Cs at 2.99 to 3.22 Å", "O4 and O6": "2 P at 1.60 Å (128 to 146° apart)", "O5 and O12": "2 P at 1.60 to 1.62 Å (129 to 130° apart) and 1 Cs at 3.10 to 3.33 Å", "O8 and O10": "1 P at 1.48 Å, 1 Tb at 2.30 to 2.46 Å and 1 Cs at 3.48 to 3.68 Å", "O9": "1 P at 1.47 Å and 1 Tb at 2.34 Å"}, "shortest_distances_of_other_pairs_Å": {"Cs–P": 3.6}, "lowest_mixture_of_other_formulas": [{"formula": "TbP3O9", "space_group": "C222_1", "share_of_atoms": 0.722, "formation_energy_eV_per_atom": -2.731, "structure_is_by_analogy": true}, {"formula": "CsPO3", "space_group": "P2_1/c", "share_of_atoms": 0.278, "formation_energy_eV_per_atom": -2.452, "structure_is_from": "the Materials Project"}], "energy_above_that_mixture_meV_per_atom": -16}, "measured": ["Measured at an unlisted temperature: a = 7.032 Å, b = 9.051 Å, c = 8.705 Å and β = 100.00° (Koordinatsionnaya Khimiya 4, 1092, 1978; COD 1530542). The relaxed volume is 0.6% larger. In the measured cell, the relaxed fractional coordinates put every atom within 0.14 Å of its measured place.", "Measured: volume 15.16 Å³/atom (diffraction)."], "notes_on_the_results": {"notes": ["Through its 8 O, Tb shares corners with 8 P. Through its 4 O, each P shares corners with 2 Tb and 2 P (P–O–P 128 to 146°). That count leaves out Cs.", "The relaxed crystal is itself among the listed phases, one from the Materials Project, and the Materials Project or the COD lists a sample in its space group.", "No moments survive from a start with parallel spins.", "The band gap is indirect, from the zone-boundary point k = (0.5, 0, 0) to Γ. The least direct gap lies at Γ. Here k is in the reciprocal axes of the conventional cell."]}, "run_times": {"relaxation_and_ground_state": ["The learned potential PET-OMat, first guess at the structure, which DFT may not use (36 atoms): 16 s on 4 vCPUs (AMD EPYC).", "Our DFT code, r²SCAN single point, 2 runs (36 atoms): 20 s (24 k-points, spin-polarised) and 27 s (72 k-points) on 16 vCPUs (AMD EPYC).", "Our DFT code, r²SCAN relaxation (36 atoms, 24 k-points, 7 steps): 21 s on 16 vCPUs (AMD EPYC).", "Our DFT code, r²SCAN single point with band energies, 2 runs (36 atoms, 24 k-points): 39 s (bands at 41 k-points) and 49 s (bands at 69 k-points) on 16 vCPUs (AMD EPYC).", "Together these used 43 vCPU-minutes."]}}